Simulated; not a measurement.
{"formula": "Ca3Ag9Ga2", "space_group": "Immm", "property": "orbital make-up of the electronic states", "method": {"name": "r²SCAN, with Löwdin's projections of the states", "program": "our DFT code", "known_error": "In our tests on 61 crystals, our DFT code and VASP agreed within 0.05 eV on a centre and 1 point on a share nine times in ten, but another choice of orbitals often changes a share by 10 to 60% of itself, and typically moves a centre by 0.1 eV, or by 0.3 for an early metal's d and 0.7 for a metal's p."}, "notes": ["Our DFT code projects the states on free atoms' orbitals, made orthogonal by Löwdin's method, and our own script averages over energy, so counts and shares are approximate.", "A shell's centre is the mean energy of the middle 80% of its filled states, over all its element's atoms, and its marks are the means around their 10% and 90% points. Its count includes its share of the bonds, so a formally empty shell has one too.", "Energies are from the Fermi level, and states are counted down to −12 eV, or −17 for Ga 4s and Ga 4p. A shell may have gaps between its marks, so its centre is a mean and needn't be a level. Weight in a distant band can pull a mark far out, and the centre too.", "Densities of states are of both spins, and are converged to about 5%, except beside narrow peaks and in dips. Those at the Fermi level are averaged over about 0.1 eV, so beside a steep edge they take in its tail.", "The rest of the states lies in shells that aren't named, such as most elements' outer s, or in no orbital, as between the atoms. Most metals' empty p shells aren't projected on, so their neighbours' counts and shares take in part of that weight.", "The empty d shell of Ca is projected on for the shares, and not for the counts.", "The d shell of Ca is wide enough to take in part of the neighbours' states, so its weight at the Fermi level can be too high."], "values": {"filled_shells": {"Ag 4d": {"electrons_per_atom": 9.9, "centre_eV": -4.99, "lower_mark_eV": -6.0, "upper_mark_eV": -3.8}, "Ga 4s": {"electrons_per_atom": 1.6, "centre_eV": -6.23, "lower_mark_eV": -8.3, "upper_mark_eV": -1.4}, "Ga 4p": {"electrons_per_atom": 2.8, "centre_eV": -2.69, "lower_mark_eV": -5.9, "upper_mark_eV": -0.3}}, "states_at_the_fermi_level_per_eV_per_atom": 0.35, "mean_states_per_eV_per_atom_in_ranges_from_the_fermi_level": {"−1.5 to 0 eV": 0.35, "−0.3 to 0 eV": 0.38, "0 to 0.3 eV": 0.36, "0 to 1.5 eV": 0.41}, "shares_at_the_fermi_level_percent": {"Ga 4p": 30, "Ca 3d": 21, "Ag 4d": 8, "Ga 4s": 2, "the rest": 38}, "states_at_the_fermi_level_per_eV_per_atom_of_its_element": {"Ca 3d": 0.35, "Ag 4d": 0.042, "Ga 4s": 0.057, "Ga 4p": 0.74}}, "structure": {"cell": {"a": 4.527, "b": 10.046, "c": 12.936}, "sites": [["Ca", "2a", 0, 0, 0], ["Ca", "4i", 0, 0, 0.3096], ["Ag", "2d", 0.5, 0, 0.5], ["Ag", "8l", 0, 0.2778, 0.1209], ["Ag", "8l", 0, 0.3634, 0.3282], ["Ga", "4h", 0, 0.2132, 0.5]], "relaxed_in": "r²SCAN", "starting_structure": "a calculated one from the Alexandria database"}, "ground_state": {"method": "r²SCAN", "program": "our DFT code", "energy_above_hull_meV_per_atom": 70, "magnetic_order": "none"}, "notes_on_the_results": {"notes": ["Within 1.5 eV of the Fermi level the density of states, per eV and atom and averaged over about 0.1 eV, is highest (0.48) at the upper end of that range. Within 1.5 eV of the Fermi level it is lowest (0.27) at the lower end of that range."]}, "run_times": {"this_property": ["Our DFT code, r²SCAN single point with density of states, 2 runs (14 atoms, 9×9×9 k-mesh, 16×16×16 k-mesh for the density of states): 2.8 to 3.2 min each on 16 vCPUs (Intel Xeon).", "Of these, the runs added for the analysis of the shells (methods run: r²SCAN) used 52 vCPU-minutes.", "Of these, the runs added for the analysis of the Fermi level (methods run: r²SCAN) used 44 vCPU-minutes.", "A calculation may also rest on runs that weren't added for it."]}}